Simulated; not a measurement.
{"material": "HfO2 with Mn on 3.12% of the cation sites and compensating vacancies on 1.56% of the O sites, stress-free", "series": ["HfO2 with 1 X on cation sites and 1 anion vacancy, in a cell of 32 formula units, stress-free: the element X changes", "Fluorite oxides with 1 Mn on cation sites and 1 anion vacancy, in a cell of 32 formula units, stress-free: the host changes", "HfO2 with n Mn on cation sites and n anion vacancies, in a cell of 32 formula units, stress-free: the number n changes"], "method": "Plane-wave PAW DFT in our DFT code, with static nuclei, in a neutral periodic cell of 32 formula units, Hf31MnO63. Structures were searched with the learned potential PET-MAD, which also proposed the steps, and relaxed on r²SCAN+rVV10's forces at the k-point (¼, ¼, ¼). Values in r²SCAN, PBEsol and LDA are each relaxed again in that functional, on its own lattice, and HSE06's are single points on the r²SCAN+rVV10 structures. Energies, gaps and charges are taken on four k-points that include Γ, after a search for lower electronic states, which also tries spin in the main method, and in the others if the gap is narrow. A gap is between the last filled and the first empty level there, a defect's included. The smooth cutoff is centred at 570 eV, or 510 eV in HSE06. The cell's edges are free and its angles held. The polar phase's long axis is a, its polar and spacer layers alternate along b, and its polar axis is c. Space groups are those of the pure oxides. The starting state was tested for a plateau by relaxing its atoms further, towards 0.001 eV/Å, and then its cell if they moved, and any fall of over 0.5 meV per formula unit was kept. The reversed states and any minimum on a route weren't tested so. The cations are in one fixed quasi-random arrangement. The moments of Mn start high and parallel, and there is no Hubbard U. Coordinations are Hoppe's effective ones, with their weighted bond lengths. The dopants' and vacancies' sites aren't searched again in the reversed state, so it can differ in energy. Uniform reversal is a climbing elastic band on which the rows of anions along c are held in step, as is the ions' net shift along a and b. The atoms are otherwise free. A barrier is its top over the starting state. That top wasn't tested for a second unstable direction, so a lower way may lie beside it. The polarisation is half the charge that a reversal moves along c, by Berry phases. Those phases, and the images' and the reversed state's energies, are at (¼, ¼, ¼). The steepest slope is the field along c at which the band's own path would run downhill throughout. Nothing is relaxed in a field, so it only estimates the intrinsic coercive field. Real films switch by nuclei and moving walls, at lower fields. The free path holds no atoms, and its barrier depends on the cell's size. It was searched with PET-MAD, on which its way between the saddles rests. The other methods have only the saddle that is highest in the main one.", "known_errors": ["The checks against measurements give mean differences, for r²SCAN+rVV10 unless another method is named. Our marks were set beforehand. A value's is in brackets, and changes between compositions or stresses have to be within 50% of their size, with 80% going the right way.", "The polarisation by the tetragonal route, against spontaneous ones inferred from Y-doped HfO2 films: 12% off on 3 values (mark 20%). This met our marks.", "That polarisation, against √3 times the remanent one of (111) HfO2 films with Ce, Y or Zr: 2.1 times as large on 5 values (mark 20%); the changes are 46% off; 2 of 2 go the right way. This missed our marks. A remanent value counts only the part of a film that is polar and switches.", "The steepest slope of a uniform reversal's energy against its polarisation, on the route where it's least, against the coercive fields along c of (111) HfO2 films with Ce, Y or Zr: 7.7 times as large on 5 values (mark 50%). This missed our marks. Films switch by nuclei and moving walls.", "Barriers have no measured values. Other dopants weren't checked, nor the effects of vacancies or strain.", "VASP's r²SCAN+rVV10 differs by 4% on 22 barriers (of 74 meV per formula unit on average).", "In undoped crystals, on 24 barriers (of 106 meV per formula unit on average), the differences from the RPA are 5% for r²SCAN+rVV10, 7% for r²SCAN, 5% for PBEsol, 9% for LDA and 12% for HSE06.", "The free path is searched twice, the second time harder, and the lower sound one is kept. ", "Our DFT code warns that the Berry phases' mesh is coarse, but 2×2×4 k-points changed 15 polarisations by 0.3% at most.", "Another quasi-random arrangement of the dopants changed 48 uniform barriers by 11% on average, and 37 meV per formula unit at most."], "starting_state": {"r²SCAN+rVV10": {"a_b_c_A": [5.227, 5.015, 5.056], "volume_per_cation_site_A3": 33.13, "by_element": {"Mn": {"coordination": 5.6, "bond_A": 2.162, "bader_charge_e": 1.5}, "Hf": {"coordination": 6.7, "bond_A": 2.128, "bader_charge_e": 2.73}, "O": {"coordination": 3.4, "bond_A": 2.128, "bader_charge_e": -1.37}}, "mean_anion_shifts_from_fluorite_A": {"tetragonal_along_a": 0.342, "polar_along_c": 0.277, "antipolar_along_c": 0.28}, "moment_muB": 5.0}, "gap_eV": {"r²SCAN+rVV10": 2.15, "HSE06": 3.68}}, "uniform_reversal": {"by the tetragonal structure": {"motion": "The threefold oxygens go back through their fluorite sites, and the same layers end polar.", "barrier_meV_per_formula_unit": {"r²SCAN+rVV10": 69.0, "r²SCAN": 71.8, "PBEsol": 66.5, "LDA": 62.7, "HSE06": 62.8}, "polarisation_uC_per_cm2": {"r²SCAN+rVV10": 50.3, "r²SCAN": 48.5, "PBEsol": 50.6, "LDA": 52.9}, "steepest_slope_as_a_field_there_and_back_MV_per_cm": {"r²SCAN+rVV10": [16.8, 14.4], "r²SCAN": [16.4, 14.0], "PBEsol": [17.2, 14.8], "LDA": [15.6, 13.9]}, "reversed_state's_energy_meV_per_formula_unit": {"r²SCAN+rVV10": 11.3, "r²SCAN": 10.8, "PBEsol": 10.3, "LDA": 10.5}, "r²SCAN+rVV10": {"tetragonal_minimum": "yes", "anions'_mean_travel_against_the_cations_A": 0.543, "effective_charge_of_an_anion_over_that_travel_e": -1.95, "images": {"charge_switched_uC_per_cm2": [0.0, 6.2, 13.0, 21.6, 32.4, 40.3, 49.1, 59.0, 67.2, 78.6, 87.1, 94.1, 100.6], "energy_meV_per_formula_unit": [0.0, 9.1, 31.5, 56.4, 66.4, 64.4, 62.7, 66.0, 68.9, 60.4, 39.8, 19.8, 11.3], "largest_force_left_eV_per_A": 0.07}}, "top": {"r²SCAN+rVV10": {"a_b_c_A": [5.189, 5.052, 5.059], "volume_per_cation_site_A3": 33.16, "by_element": {"Mn": {"coordination": 5.5, "bond_A": 2.157, "bader_charge_e": 1.52}, "Hf": {"coordination": 6.4, "bond_A": 2.125, "bader_charge_e": 2.73}, "O": {"coordination": 3.3, "bond_A": 2.127, "bader_charge_e": -1.37}}, "mean_anion_shifts_from_fluorite_A": {"tetragonal_along_a": 0.282, "polar_along_c": -0.08, "antipolar_along_c": -0.072}, "moment_muB": 5.0}, "gap_eV": {"r²SCAN+rVV10": 2.54, "HSE06": 4.17}}}, "with the layers changing roles": {"motion": "The spacer layers turn polar as the polar ones turn into spacers. Halfway is the Pbcn structure, or the tetragonal one where the antipolar shift vanishes.", "barrier_meV_per_formula_unit": {"r²SCAN+rVV10": 101.3, "r²SCAN": 74.2, "PBEsol": 97.6, "LDA": 140.8, "HSE06": 60.8}, "HSE06_along_the_band": {"about": "The r²SCAN+rVV10 top is image 8, where the start is 0. HSE06 was run on each inner image whose r²SCAN+rVV10 energy over the start is positive and exceeds 80% of HSE06's at that top, and its highest counts as its top. Its own path wasn't relaxed.", "energy_by_image_meV_per_formula_unit": {"2": 35.2, "3": 53.7, "4": 50.8, "5": 31.8, "6": 16.3, "7": 35.0, "8": 58.1, "9": 60.8, "10": 45.1}}, "another_way": "In r²SCAN+rVV10 this band keeps an antipolar shift halfway, as the Pbcn structure does. A second band to the same state, begun by the tetragonal structure, has a barrier of 76.6 meV per formula unit. So this route's other values aren't for the lowest way to that state.", "polarisation_uC_per_cm2": {"r²SCAN+rVV10": 51.4, "r²SCAN": 49.3, "PBEsol": 51.6, "LDA": 54.1}, "steepest_slope_as_a_field_there_and_back_MV_per_cm": {"r²SCAN+rVV10": [18.1, 16.2], "r²SCAN": [18.1, 14.6], "PBEsol": [17.3, 15.4], "LDA": [22.5, 20.6]}, "reversed_state's_energy_meV_per_formula_unit": {"r²SCAN+rVV10": 16.2, "r²SCAN": 15.8, "PBEsol": 16.7, "LDA": 18.2}, "antipolar_shift_near_halfway_A": {"r²SCAN+rVV10": 0.4, "r²SCAN": 0.4, "PBEsol": 0.4, "LDA": 0.37}, "r²SCAN+rVV10": {"anions'_mean_travel_against_the_cations_A": 0.555, "effective_charge_of_an_anion_over_that_travel_e": -1.95, "images": {"charge_switched_uC_per_cm2": [0.0, 9.9, 20.8, 31.1, 39.9, 47.3, 51.8, 55.9, 64.1, 72.1, 81.9, 92.9, 102.7], "energy_meV_per_formula_unit": [0.0, 16.1, 55.4, 86.7, 96.7, 89.5, 82.4, 91.5, 101.3, 92.7, 65.2, 30.4, 16.2], "largest_force_left_eV_per_A": 0.06}}, "top": {"r²SCAN+rVV10": {"a_b_c_A": [5.502, 4.996, 5.125], "volume_per_cation_site_A3": 35.22, "by_element": {"Mn": {"coordination": 4.9, "bond_A": 2.11, "bader_charge_e": 1.5}, "Hf": {"coordination": 5.7, "bond_A": 2.082, "bader_charge_e": 2.73}, "O": {"coordination": 2.9, "bond_A": 2.084, "bader_charge_e": -1.37}}, "mean_anion_shifts_from_fluorite_A": {"tetragonal_along_a": 0.478, "polar_along_c": -0.079, "antipolar_along_c": 0.313}, "moment_muB": 5.0}, "gap_eV": {"r²SCAN+rVV10": 1.96, "HSE06": 3.48}}}, "across the cation planes": {"motion": "The threefold oxygens go on through a plane of cations, by the Pbcm structure. That moves charge the opposite way to the other two routes.", "barrier_meV_per_formula_unit": {"r²SCAN+rVV10": 161.0, "r²SCAN": 173.1, "PBEsol": 161.4, "LDA": 158.3, "HSE06": 190.4}, "polarisation_uC_per_cm2": {"r²SCAN+rVV10": 66.5, "r²SCAN": 67.7, "PBEsol": 66.5, "LDA": 66.2}, "steepest_slope_as_a_field_there_and_back_MV_per_cm": {"r²SCAN+rVV10": [17.5, 17.5], "r²SCAN": [18.2, 18.2], "PBEsol": [17.5, 17.5], "LDA": [17.7, 17.7]}, "reversed_state's_energy_meV_per_formula_unit": {"r²SCAN+rVV10": 0.0, "r²SCAN": 0.0, "PBEsol": 0.0, "LDA": 0.0}, "r²SCAN+rVV10": {"anions'_mean_travel_against_the_cations_A": 0.689, "effective_charge_of_an_anion_over_that_travel_e": -2.03, "images": {"charge_switched_uC_per_cm2": [0.0, 7.4, 17.4, 31.0, 47.8, 66.5, 85.2, 101.9, 115.5, 125.6, 133.0], "energy_meV_per_formula_unit": [0.0, 9.2, 39.2, 88.2, 138.4, 160.9, 138.4, 88.2, 39.3, 9.3, 0.0], "largest_force_left_eV_per_A": 0.08}}, "top": {"r²SCAN+rVV10": {"a_b_c_A": [5.255, 4.975, 4.957], "volume_per_cation_site_A3": 32.4, "by_element": {"Mn": {"coordination": 4.8, "bond_A": 2.092, "bader_charge_e": 1.48}, "Hf": {"coordination": 6.1, "bond_A": 2.11, "bader_charge_e": 2.72}, "O": {"coordination": 3.1, "bond_A": 2.098, "bader_charge_e": -1.36}}, "mean_anion_shifts_from_fluorite_A": {"tetragonal_along_a": 0.353, "polar_along_c": 0.61, "antipolar_along_c": 0.61}, "moment_muB": 5.0}, "gap_eV": {"r²SCAN+rVV10": 2.24, "HSE06": 3.75}}}}, "easiest_uniform_route": {"r²SCAN+rVV10": "by the tetragonal structure", "r²SCAN": "by the tetragonal structure", "PBEsol": "by the tetragonal structure", "LDA": "by the tetragonal structure", "HSE06": "with the layers changing roles or by the tetragonal structure (within 2 meV)", "note": "r²SCAN+rVV10 counts the second band with the layers changing roles. The other methods have only the first bands."}, "lowest_free_path_found": {"search": "PET-MAD relaxed 14 paths, towards 3 reversed states. The one that was kept, by its r²SCAN+rVV10 top, began as the route across the cation planes, taken by single rows of oxygen. It has 8 high summits in PET-MAD, of which r²SCAN+rVV10 refined 2. No path began from the second, lower band with the layers changing roles, which might have led to a lower one.", "barrier_meV_per_formula_unit": {"r²SCAN+rVV10": 55.0, "r²SCAN": 59.2, "PBEsol": 54.0, "LDA": 53.6, "HSE06": 64.5}, "PET-MAD": {"deepest_well_on_the_way_under_both_polar_states_meV_per_formula_unit": 10}, "r²SCAN+rVV10": {"barrier_eV_per_cell": 1.76, "barrier_over_the_lowest_uniform_one": 0.8, "rows_of_oxygen_at_the_top": {"under a fifth of the way": 0, "on their way": 3, "over four fifths of the way": 5}}, "top": {"r²SCAN+rVV10": {"a_b_c_A": [5.219, 4.986, 5.053], "volume_per_cation_site_A3": 32.88, "by_element": {"Mn": {"coordination": 5.6, "bond_A": 2.164, "bader_charge_e": 1.5}, "Hf": {"coordination": 6.6, "bond_A": 2.126, "bader_charge_e": 2.72}, "O": {"coordination": 3.4, "bond_A": 2.124, "bader_charge_e": -1.36}}, "mean_anion_shifts_from_fluorite_A": {"tetragonal_along_a": 0.315, "polar_along_c": 0.797, "antipolar_along_c": 0.791}, "moment_muB": 5.0}, "gap_eV": {"r²SCAN+rVV10": 2.24, "HSE06": 3.8}}}, "changes": {"from": "HfO2, stress-free", "the barrier to uniform reversal by the tetragonal structure, in meV per formula unit": {"r²SCAN+rVV10": -16.6, "r²SCAN": -12.8, "PBEsol": -13.3, "LDA": -16.2, "HSE06": -17.4, "methods_agree_on_the_sign": "yes"}, "the barrier to uniform reversal with the layers changing roles, in meV per formula unit": {"r²SCAN+rVV10": 8.5, "r²SCAN": 8.7, "PBEsol": 7.3, "LDA": 6.2, "HSE06": 8.8, "methods_agree_on_the_sign": "yes"}, "the barrier to uniform reversal across the cation planes, in meV per formula unit": {"r²SCAN+rVV10": -6.7, "r²SCAN": -8.9, "PBEsol": -9.1, "LDA": -7.9, "HSE06": -9.7, "methods_agree_on_the_sign": "yes"}, "the barrier on the lowest free path found, in meV per formula unit": {"r²SCAN+rVV10": -5.9, "r²SCAN": -6.2, "PBEsol": -6.0, "LDA": -6.1, "methods_agree_on_the_sign": "yes"}, "the polarisation that reverses by the tetragonal structure, in μC/cm²": {"r²SCAN+rVV10": -3.6, "r²SCAN": -3.7, "PBEsol": -3.8, "LDA": -4.0, "methods_agree_on_the_sign": "yes"}, "the polarisation that reverses across the cation planes, in μC/cm²": {"r²SCAN+rVV10": -1.7, "r²SCAN": -1.6, "PBEsol": -1.2, "LDA": -1.2, "methods_agree_on_the_sign": "yes"}}, "r²SCAN+rVV10_structure_at_the_top_by_the_tetragonal_structure": {"cell_A": [[10.379, 0.0, 0.0], [0.0, 10.105, 0.0], [0.0, 0.0, 10.118]], "fractional_positions": {"Mn": "0.9958 0.0118 0.0341", "Hf": "0.9885 0.0045 0.5309; 0.0081 0.2365 0.2743; 0.0106 0.2396 0.7814; 0.9951 0.5026 0.0230; 0.9934 0.4901 0.5132; 0.0065 0.7534 0.2668; 0.0190 0.7332 0.7557; 0.2549 0.9984 0.2709; 0.2617 0.0074 0.7811; 0.2427 0.2439 0.0263; 0.2415 0.2454 0.5284; 0.2458 0.5002 0.2731; 0.2611 0.5051 0.7800; 0.2394 0.7523 0.0220; 0.2491 0.7529 0.5210; 0.5008 0.0011 0.0279; 0.4943 0.0050 0.5233; 0.4965 0.2498 0.2731; 0.5062 0.2564 0.7743; 0.4949 0.5046 0.0293; 0.4903 0.5009 0.5174; 0.4995 0.7452 0.2771; 0.5113 0.7473 0.7748; 0.7538 0.9985 0.2703; 0.7413 0.0141 0.7656; 0.7443 0.2400 0.0240; 0.7430 0.2541 0.5149; 0.7555 0.4964 0.2681; 0.7588 0.5047 0.7706; 0.7435 0.7424 0.0334; 0.7541 0.7504 0.5226", "O": "0.1485 0.1263 0.1583; 0.1003 0.1096 0.4016; 0.1435 0.1108 0.6505; 0.1126 0.1156 0.9022; 0.0879 0.3656 0.1338; 0.1505 0.3618 0.3853; 0.0838 0.3528 0.6276; 0.1644 0.3599 0.8795; 0.1445 0.6178 0.1408; 0.0961 0.6125 0.3888; 0.1530 0.6161 0.6451; 0.1096 0.6112 0.8926; 0.0980 0.8647 0.1257; 0.1630 0.8526 0.3676; 0.0916 0.8536 0.6107; 0.1538 0.8572 0.8649; 0.3960 0.1292 0.1463; 0.3481 0.1282 0.3970; 0.3954 0.1372 0.6475; 0.3593 0.1396 0.8982; 0.3412 0.3844 0.1337; 0.3974 0.3820 0.3847; 0.3373 0.3883 0.6323; 0.4136 0.3967 0.8816; 0.3930 0.6330 0.1453; 0.3483 0.6270 0.3919; 0.4049 0.6377 0.6424; 0.3581 0.6411 0.8930; 0.3479 0.8847 0.1302; 0.4059 0.8820 0.3878; 0.3415 0.8911 0.6316; 0.4150 0.8924 0.8811; 0.6429 0.1152 0.1465; 0.5979 0.1307 0.3973; 0.6421 0.1380 0.6453; 0.6027 0.1237 0.8964; 0.5918 0.3631 0.1352; 0.6450 0.3794 0.3883; 0.5909 0.3860 0.6427; 0.6657 0.3657 0.8826; 0.6399 0.6181 0.1571; 0.5984 0.6357 0.4120; 0.6582 0.6426 0.6612; 0.6078 0.6234 0.9067; 0.5974 0.8667 0.1475; 0.6562 0.8821 0.4033; 0.5963 0.8899 0.6540; 0.6771 0.8770 0.9001; 0.8855 0.1402 0.1532; 0.8496 0.1226 0.4024; 0.8905 0.1351 0.6487; 0.8560 0.1236 0.8952; 0.8357 0.3951 0.1140; 0.8978 0.3746 0.3735; 0.8335 0.3944 0.6193; 0.9166 0.3968 0.8672; 0.8943 0.6299 0.1441; 0.8456 0.6252 0.3932; 0.9048 0.6257 0.6354; 0.8618 0.6581 0.8881; 0.8479 0.8798 0.1359; 0.9053 0.8761 0.3932; 0.8544 0.8786 0.6639"}}, "run_times": ["tighter r²SCAN+rVV10 relaxations of the phases in our DFT code, 5 runs (95 atoms): 127 to 1,023 s each on 8 vCPUs (AMD EPYC, Intel Xeon).", "one route's r²SCAN+rVV10 relaxations and elastic bands in our DFT code, with starts and steps from PET-MAD, 4 runs (95 atoms): 1,622 to 7,748 s each on 8 vCPUs (AMD EPYC, Intel Xeon).", "a search for paths with PET-MAD, and its r²SCAN+rVV10 saddles in our DFT code, 2 runs (95 atoms): 1,562 to 2,188 s each on 16 vCPUs (AMD EPYC, AMD EPYC 9R45).", "r²SCAN+rVV10 single points in our DFT code, with a search for lower electronic states and Bader charges (95 atoms): 1,871 s on 16 vCPUs (Intel Xeon).", "the phases, bands and saddle relaxed again in r²SCAN, in our DFT code, with steps from PET-MAD (95 atoms): 11,242 s on 8 vCPUs (Intel Xeon).", "tighter r²SCAN relaxations of the phases in our DFT code (95 atoms): 1,875 s on 8 vCPUs (Intel Xeon).", "r²SCAN single points in our DFT code, with a search for lower electronic states (95 atoms): 2,484 s on 8 vCPUs (AMD EPYC).", "the phases, bands and saddle relaxed again in PBEsol, in our DFT code, with steps from PET-MAD (95 atoms): 6,741 s on 8 vCPUs (Intel Xeon).", "tighter PBEsol relaxations of the phases in our DFT code (95 atoms): 489 s on 8 vCPUs (AMD EPYC).", "PBEsol single points in our DFT code, with a search for lower electronic states (95 atoms): 2,079 s on 8 vCPUs (Intel Xeon).", "the phases, bands and saddle relaxed again in LDA, in our DFT code, with steps from PET-MAD (95 atoms): 4,864 s on 8 vCPUs (AMD EPYC).", "tighter LDA relaxations of the phases in our DFT code (95 atoms): 807 s on 8 vCPUs (Intel Xeon).", "LDA single points in our DFT code, with a search for lower electronic states (95 atoms): 633 s on 16 vCPUs (AMD EPYC).", "HSE06 single points in our DFT code, with a search for lower electronic states (95 atoms): 10,131 s on 16 vCPUs (AMD EPYC).", "r²SCAN+rVV10 single points in our DFT code, with a search for lower electronic states and Berry phases (95 atoms): 3,009 s on 16 vCPUs (AMD EPYC 9R45).", "r²SCAN single points in our DFT code, with a search for lower electronic states and Berry phases (95 atoms): 5,993 s on 8 vCPUs (AMD EPYC).", "PBEsol single points in our DFT code, with a search for lower electronic states and Berry phases (95 atoms): 5,895 s on 8 vCPUs (Intel Xeon).", "LDA single points in our DFT code, with a search for lower electronic states and Berry phases (95 atoms): 2,640 s on 16 vCPUs (AMD EPYC).", "r²SCAN+rVV10 single points in our DFT code, with a search for lower electronic states (95 atoms): 961 s on 8 vCPUs (Intel Xeon).", "HSE06 single points in our DFT code, with a search for lower electronic states (95 atoms): 203 s on one H100."]}